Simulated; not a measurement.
{"formula": "Co2ZnSi", "space_group": "Fm-3m", "property": "magnetic ordering temperature, exchange couplings and magnons", "method": {"name": "r²SCAN linear response, with a classical Monte Carlo", "program": "The DFT code and UppASD 6.0.2"}, "notes": ["The spins are turned slightly, with all the electrons free to relax, and the energy is mapped on E = −Σ J e·e over pairs of unit vectors, so a positive J favours parallel spins.", "The model leaves out anisotropy, which can hold a collinear order against a small gain.", "The Curie–Weiss temperature is much rougher than an ordering temperature, and can have the wrong sign where couplings compete.", "A coupling's neighbours are the number of such pairs that an atom of its first site has, on average.", "The remaining notes are on the crystal's structure and ground state.", "r²SCAN puts the magnetic metals Cr, Fe and Co too low in energy beside many of their compounds, so one that has been made can seem unstable, most of all where that element is among its competing phases.", "r²SCAN can give a metal moments that are too large, or that the real one lacks, and can choose the wrong order."], "caution": "Some of these results are doubtful; see the notes after them.", "structure": {"cell": {"a": 5.573}, "sites": [["Co", "8c", 0.25, 0.25, 0.25], ["Zn", "4a", 0, 0, 0], ["Si", "4b", 0.5, 0.5, 0.5]], "relaxed_in": "r²SCAN", "starting_structure": "a calculated one from the Alexandria database"}, "values": {"neel_temperature_K": null, "mean_field_temperature_K": null, "curie_weiss_temperature_K": -53, "model_keeps_the_order": false, "magnon_bandwidth_meV": null, "mean_spins_with_what_they_induce_μB": {"Co": 0.51}, "chief_couplings": [{"pair": "Co–Co", "distance_Å": 2.79, "neighbours": 2, "spins": "opposed", "J_meV": 6.65}, {"pair": "Co–Co", "distance_Å": 2.79, "neighbours": 4, "spins": "parallel", "J_meV": 0.94}, {"pair": "Co–Co", "distance_Å": 3.94, "neighbours": 8, "spins": "opposed", "J_meV": -6.23}, {"pair": "Co–Co", "distance_Å": 3.94, "neighbours": 4, "spins": "parallel", "J_meV": -4.66}, {"pair": "Co–Co", "distance_Å": 5.57, "neighbours": 4, "spins": "parallel", "J_meV": 6.33}, {"pair": "Co–Co", "distance_Å": 5.57, "neighbours": 2, "spins": "parallel", "J_meV": 3.19}, {"pair": "Co–Co", "distance_Å": 6.23, "neighbours": 8, "spins": "parallel", "J_meV": -0.49}, {"pair": "Co–Co", "distance_Å": 6.23, "neighbours": 8, "spins": "parallel", "J_meV": -0.33}, {"pair": "Co–Co", "distance_Å": 6.23, "neighbours": 8, "spins": "opposed", "J_meV": 0.15}, {"pair": "Co–Co", "distance_Å": 6.83, "neighbours": 16, "spins": "opposed", "J_meV": 0.48}, {"pair": "Co–Co", "distance_Å": 6.83, "neighbours": 8, "spins": "parallel", "J_meV": 0.12}, {"pair": "Co–Co", "distance_Å": 8.36, "neighbours": 30, "spins": "33% opposed", "J_meV": {"from": 0.0, "to": 2.05}}, {"pair": "Co–Co", "distance_Å": 8.81, "neighbours": 8, "spins": "parallel", "J_meV": -0.7}, {"pair": "Co–Co", "distance_Å": 8.81, "neighbours": 8, "spins": "opposed", "J_meV": 0.23}, {"pair": "Co–Co", "distance_Å": 8.81, "neighbours": 8, "spins": "opposed", "J_meV": 0.02}]}, "ground_state": {"method": "r²SCAN", "program": "dft", "energy_above_hull_meV_per_atom": 31, "magnetic_order": "antiferromagnetic"}, "notes_on_the_results": {"notes": ["In this calculation it is a metal.", "All of one atom's couplings add up to: Co +47.3 meV. In such a sum each counts as positive where it favours this order. The model fades them out between 12 and 24 Å, and each sum is of the faded ones, though the chief couplings are given whole. Pairs that the crystal's symmetry relates have different couplings in this order, which no Heisenberg model on a rigid lattice would give. One cause may be that the order strains the cell, so that the pairs' lengths differ from those listed by up to 0.13 Å. The couplings are therefore averaged, and then add up to: Co +69.8 meV. In the model, parallel spins lie 42 meV per spin above this order, with the structure held.", "In the model this order is stable against every small turn, so no spiral, canting or other order lies lower. That is for the averaged couplings. With those that were calculated, a small turn lowers this order's energy markedly, so a canted state or another order may lie lower.", "In a classical Monte Carlo (UppASD) it orders at 212 K, against 270 K in mean field. Moments this small change their size as they turn, which the model leaves out, so the temperatures may be wrong by a factor of two or more. Couplings that oppose this order cancel 43% of those that favour it. The Monte Carlo's figure is sensitive to errors in that share.", "Magnons, by UppASD's linear spin-wave theory without anisotropy: their band is 390 meV wide, and long waves travel at 110 km/s. The higher magnons would be broadened by the electrons' spin flips. The model holds these small moments at a fixed size, so its magnons may be far off.", "Since the couplings that were calculated leave this order far from stable, neither its ordering temperatures nor its magnons count as values.", "The response is on a k-mesh of 1,000 points, with a smearing of 0.1 eV.", "A metal's distant couplings converge slowly. In our test on 142 metals of up to 16 atoms, by the force theorem, a k-mesh 1.5 times as fine, with the couplings faded out by 36 Å, changed the mean-field temperature by a median 1%. It changed those stiffnesses and magnon speeds that we would give as values by a median 3%, and one in ten by over 14%, and it reversed the order's stability against small turns in 9 of the metals.", "The remaining notes are on the crystal's structure and ground state.", "The crystal lies 31 meV per atom above another structure of this formula, one from Alexandria in space group P4/mmm.", "In its magnetic order, a distortion strains the crystal by up to 1.6%, which is averaged out in the structure that is given."]}, "run_times": {"this_property": ["r²SCAN single point (8 atoms, 245 k-points, spin-polarised, light settings): 7 s on 4 vCPUs (Intel Xeon).", "r²SCAN single point with exchange couplings (8 atoms, 1,000 k-points, spin-polarised): 13 min on 4 vCPUs (Intel Xeon).", "UppASD, classical Heisenberg Monte Carlo temperature scan with the model's ground state and spin waves (4 spins and 5,328 couplings per cell, supercells of some thousands of spins): 10 min on 4 vCPUs (Intel Xeon).", "Together these used 93 vCPU-minutes."]}}